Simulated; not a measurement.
{"formula": "(NO2)2(S3O10)", "space_group": "Cc", "property": "band gap", "method": {"name": "HSE06, without phonons or spin–orbit coupling, but for the values that name the coupling", "program": "dft", "known_error": "In our tests on crystals of molecules or rare-gas atoms, HSE06's gap was 2 to 4.6 eV narrower than our G₀W₀'s and 3.8 narrower than one measured band gap, though 0.3 above one edge of absorption."}, "notes": ["HSE06's band edges were sought on its k-mesh, at points where the ground state's bands lie at or near their edges, and where its own levels pointed to a narrower gap. So a place that symmetry doesn't fix is usually taken from those bands, and is only rough.", "Coordinates of k are in the reciprocal axes of the conventional cell."], "values": {"band_gap_eV": 4.03, "gap_type": "direct", "valence_top_at": "near k = (0, 0.5, 0)", "conduction_bottom_at": "near k = (0, 0.5, 0)", "least_direct_gap_eV": 4.03, "band_gap_with_spin_orbit_eV": 4.03}, "structure": {"cell": {"a": 19.248, "b": 7.056, "c": 7.485, "beta": 101.62}, "sites": [["N", "4a", 0, 0.1539, 0], ["N", "4a", 0.1941, 0.3461, 0.3443], ["S", "4a", 0.1999, 0.1791, 0.842], ["S", "4a", 0.3471, 0.2224, 0.9895], ["S", "4a", 0.4944, 0.1792, 0.9964], ["O", "4a", 0.0325, 0.4969, 0.5145], ["O", "4a", 0.0582, 0.1258, 0.0244], ["O", "4a", 0.1358, 0.374, 0.3103], ["O", "4a", 0.1617, 0.0029, 0.821], ["O", "4a", 0.1951, 0.2912, 0.0008], ["O", "4a", 0.1965, 0.291, 0.6793], ["O", "4a", 0.2526, 0.3239, 0.3775], ["O", "4a", 0.2852, 0.0902, 0.8876], ["O", "4a", 0.3469, 0.2245, 0.1794], ["O", "4a", 0.3471, 0.3969, 0.8927], ["O", "4a", 0.4091, 0.0903, 0.9523], ["O", "4a", 0.4415, 0.3235, 0.4751], ["O", "4a", 0.4982, 0.2908, 0.837], ["O", "4a", 0.4987, 0.2916, 0.1595]], "relaxed_in": "r²SCAN+rVV10", "starting_structure": "a calculated one from the Materials Project"}, "ground_state": {"method": "r²SCAN+rVV10", "program": "dft", "energy_above_hull_meV_per_atom": 0, "band_gap_eV": 2.57, "magnetic_order": "none"}, "notes_on_the_results": {"notes": ["The valence bands are as high at the zone-boundary point k = (0.5, 0.5, 0), to within 0.01 eV.", "The conduction bands are as low at the zone-boundary point k = (0.5, 0.5, −0.5), to within 0.01 eV.", "Spin–orbit coupling doesn't change the gap in r²SCAN on this structure, and so is taken not to change HSE06's."]}, "run_times": {"this_property": ["HSE06 single point with band energies (38 atoms, 30 k-points, bands at 3 k-points): 5.6 min on 32 vCPUs (Intel Xeon).", "r²SCAN single point (38 atoms, 24 k-points): 18 s on 4 vCPUs (AMD EPYC).", "r²SCAN single point (38 atoms, 100 k-points): 17 s on 16 vCPUs (AMD EPYC).", "r²SCAN single point with band energies, 3 runs (38 atoms, 24 k-points): from 53 s (bands at 33 k-points) to 92 s (bands at 65 k-points) on 16 vCPUs (AMD EPYC), summing to 3.6 min.", "r²SCAN+SOC single point with band energies (38 atoms, 24 k-points, with a search for the band edges): 32 min on 16 vCPUs (AMD EPYC).", "Together these used 13 vCPU-hours.", "Of these, the runs added for a study of the band edges with spin–orbit coupling used 9.7 vCPU-hours."]}}